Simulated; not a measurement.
{"formula": "SrLaON", "space_group": "R3m", "property": "lattice thermal conductivity", "of": {"temperature_K": 300}, "method": {"name": "the phonons' Boltzmann equation with three-phonon, four-phonon and isotope scattering, and wave-like tunnelling between branches, on forces from r²SCAN", "program": "The DFT code, phono3py 4.13 and FourPhonon 1.3, with our own scripts for the force constants", "known_error": "In our test of r²SCAN near 300 K on 44 crystals that are bonded in three dimensions, it lay typically 13% above single crystals' measured values and 50% above polycrystals', and one in ten was off by a factor of 2."}, "notes": ["The crystal is taken as perfectly ordered, and any mixing of its elements on one kind of site, as in a solid solution, would usually lower the conductivity, and greatly if their masses differ widely.", "The conductivity is a mean over directions, for the perfect lattice as it is at 0 K, whether or not that survives to this temperature.", "The force constants were fitted to the forces in 150 randomly displaced supercells, with Born charges found by perturbation theory with r²SCAN.", "The strongest bonds set the cubic forces' share, which says little of a loosely held atom.", "The carriers' medians are weighted by the heat that each mode carries, and that of the free path needn't be the product of the other two. These medians follow whichever modes still carry the heat, so more scattering can raise them.", "Branches are counted from the lowest at each wavevector.", "The phonons' mesh has 3,249 wavevectors, and a listed mode's share of the heat is that of all its equivalent wavevectors together. The modes nearest Γ also stand for the longer waves that the mesh misses, so their shares, and those of the lowest frequencies, depend on the mesh.", "Tunnelling between branches is in the conductivity, and is left out of the shares of the heat and of the medians.", "Wavevectors q are in the reciprocal axes of the conventional cell.", "The remaining notes are on the crystal's structure and ground state.", "The gap in r²SCAN is typically 20 to 30% too narrow, by our tests."], "values": {"conductivity_W_per_m_K": 5.7, "conductivity_by_axis_W_per_m_K": {"a": 6.4, "b": 6.4, "c": 4.4}, "isotopically_pure_conductivity_W_per_m_K": 5.7, "conductivity_in_100_nm_grains_W_per_m_K": 4.2, "conductivity_by_axis_within_one_100_nm_grain_W_per_m_K": {"a": 4.8, "b": 4.8, "c": 3.0}, "frequency_below_which_heat_is_carried_in_100_nm_grains_cm-1": {"50%": 93, "90%": 194}, "percent_of_heat_by_the_lowest_three_branches_in_100_nm_grains": 64, "lattice_thermal_diffusivity_mm2_per_s": 2.8, "isochoric_heat_capacity_MJ_per_m3_K": 2.05, "heat_carriers": {"median_free_path_nm": 16, "median_speed_km_per_s": 2.7, "median_lifetime_ps": 5.7, "percent_of_heat_capacity_that_carries_half_the_heat": 2.2}, "frequency_below_which_heat_is_carried_cm-1": {"50%": 74, "90%": 164}, "percent_of_heat_by_frequency_cm-1": {"0 to 25": 3, "25 to 50": 28, "50 to 75": 18, "75 to 100": 16, "100 to 125": 14, "125 to 150": 8, "150 to 175": 3, "175 to 200": 2, "200 to 225": 1, "225 to 250": 1, "over 250": 5}, "percent_of_heat_by_branch": {"1": 14, "2": 34, "3": 25, "4": 10, "5": 8, "6": 2, "7 to 12": 7}, "modes_that_carry_the_most_heat": [{"branch": 3, "at": "q = (1/19, 0, 0)", "equivalent_wavevectors": 6, "frequency_cm-1": 31, "speed_km_per_s": 5.7, "lifetime_ps": 46, "percent_of_heat": 4.7}, {"branch": 3, "at": "q = (0, 0, 1/3)", "equivalent_wavevectors": 2, "frequency_cm-1": 33, "speed_km_per_s": 5.3, "lifetime_ps": 68, "percent_of_heat": 2.7}, {"branch": 3, "at": "q = (0, 1/19, 1/3)", "equivalent_wavevectors": 6, "frequency_cm-1": 45, "speed_km_per_s": 5.4, "lifetime_ps": 24, "percent_of_heat": 2.2}, {"branch": 2, "at": "q = (1/19, 0, 0)", "equivalent_wavevectors": 6, "frequency_cm-1": 17, "speed_km_per_s": 3.2, "lifetime_ps": 64, "percent_of_heat": 2.0}, {"branch": 2, "at": "q = (0, 1/19, 1/3)", "equivalent_wavevectors": 6, "frequency_cm-1": 26, "speed_km_per_s": 3.1, "lifetime_ps": 63, "percent_of_heat": 1.9}, {"branch": 2, "at": "q = (1/19, 0, 1/3)", "equivalent_wavevectors": 6, "frequency_cm-1": 26, "speed_km_per_s": 3.1, "lifetime_ps": 60, "percent_of_heat": 1.8}, {"branch": 3, "at": "q = (1/19, 1/19, 0)", "equivalent_wavevectors": 6, "frequency_cm-1": 53, "speed_km_per_s": 5.4, "lifetime_ps": 23, "percent_of_heat": 1.7}, {"branch": 2, "at": "q = (1/19, 1/19, 0)", "equivalent_wavevectors": 6, "frequency_cm-1": 31, "speed_km_per_s": 3.2, "lifetime_ps": 63, "percent_of_heat": 1.7}], "heat_capacity_weighted_anharmonic_linewidth_percent_of_frequency": 3.3, "cubic_forces_at_classical_thermal_displacements_percent_of_harmonic": 15, "four_phonon_percent_of_heat_carrying_phonons_scattering": 10, "tunnelling_percent_of_conductivity": 4}, "structure": {"cell": {"a": 3.722, "c": 18.144}, "sites": [["Sr", "3a", 0, 0, 0], ["La", "3a", 0, 0, 0.4969], ["O", "3a", 0, 0, 0.2518], ["N", "3a", 0, 0, 0.7624]], "relaxed_in": "r²SCAN", "starting_structure": "a calculated one from the Alexandria database"}, "ground_state": {"method": "r²SCAN", "program": "dft", "energy_above_hull_meV_per_atom": 29, "magnetic_order": "none"}, "notes_on_the_results": {"notes": ["The conductivity would be 11% higher without four-phonon scattering, and 1% lower in the relaxation-time approximation.", "Our own correction for the longest sound waves, which phono3py's mesh samples poorly, gives 8% of the conductivity.", "The grains' walls are taken to scatter every phonon. The conductivity in grains includes 0.21 W/(m K) of tunnelling, which was calculated again with the walls' scattering added to the modes' widths. The values by axis within one grain include tunnelling.", "Tunnelling isn't calculated again for the mean values without four-phonon scattering and with one isotope of each element, but is held at 0.21 W/(m K).", "By the fitted force constants, the lowest optical mode at Γ is 87 cm⁻¹, moving the atoms mostly perpendicular to c, with 55% of its kinetic energy on Sr and 42% on La; and the lowest mode of the waves that double the cell, at q = (0, 0, 3/2), is 54 cm⁻¹, moving the atoms mostly perpendicular to c, with 86% of its kinetic energy on La and 11% on Sr. A mode can be low because its atoms are heavy, so these shares needn't show which atom is held most loosely.", "A separate calculation of its harmonic spectrum, by frozen waves, found no imaginary mode at its own wavevectors."]}, "run_times": {"this_property": ["Drawing of randomly displaced supercells: 1 s on 4 vCPUs (AMD EPYC).", "r²SCAN single point, 14 runs (32 atoms): from 10 s (18 k-points) to 15 s (24 k-points) on 16 vCPUs (AMD EPYC), summing to 2.9 min.", "r²SCAN single point, 140 runs: from 11 s (16 atoms, 3×3×3 k-mesh) to 32 s (28 atoms, 20 k-points) on 4 vCPUs (AMD EPYC), summing to 45 min.", "r²SCAN DFPT permittivity and Born charges with their ground state (4 atoms, 196 k-points, further k-points of its own for the field's response): 20 s on 4 vCPUs (AMD EPYC).", "phono3py and FourPhonon, phonon Boltzmann transport with three-phonon scattering and randomly sampled four-phonon processes, after a fit of force constants to given forces (4 atoms, 3,249 three-phonon q-points): 2.4 min on 16 vCPUs (AMD EPYC).", "Together these used 4.4 vCPU-hours."]}}